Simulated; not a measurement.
{"material": "amorphous Si₇₄Mg₂₀P₆ oxide", "nominal_atomic_percent": {"Mg": 7.07, "O": 64.66, "P": 2.12, "Si": 26.15}, "how_its_cells_were_made": "The learned potential PET-MAD-S 1.6 cooled 6 melts of about 99 atoms (starting temperature 3800 to 4500 K) at 83 to 98 K/ps, with its pressure corrected to DFT's, to 45% of their starting temperature, and then to 300 K in a few ps. VASP, in r²SCAN+rVV10 without spin, then relaxed each glass's atoms and volume at 0 K. Springs kept the hot anions from pairing. So fast a quench leaves more disorder than a real glass has, and the composition may really crystallise or unmix.", "cell": "Number 6 of 6. One cell's values scatter about the glass's.", "atoms_in_the_cell": {"Mg": 7, "O": 64, "P": 2, "Si": 26}, "structure": {"method": "A learned potential's quench, last relaxed in r²SCAN+rVV10 by our DFT code.", "cubic_cell_side_angstrom": 11.168, "positions_angstrom": {"Mg": [[8.14, 10.38, 9.22], [9.77, 0.31, 3.95], [0.24, 10.21, 1.14], [2.9, 8.36, 3.16], [3.51, 5.18, 10.82], [4.63, 10.66, 8.32], [3.39, 8.71, 6.18]], "O": [[4.15, 4.13, 9.38], [7.51, 1.09, 1.36], [9.08, 2.02, 4.24], [2.08, 4.21, 5.56], [5.0, 1.85, 1.66], [9.51, 0.5, 10.85], [8.59, 5.24, 8.39], [8.53, 3.7, 6.22], [7.8, 1.3, 9.26], [5.1, 1.61, 8.89], [0.99, 2.29, 7.0], [10.76, 3.94, 4.88], [0.64, 6.37, 5.27], [9.57, 10.76, 2.11], [9.97, 9.85, 8.52], [10.33, 1.75, 8.67], [1.27, 5.05, 3.15], [6.56, 9.97, 5.21], [5.14, 10.47, 1.37], [10.48, 9.71, 4.81], [7.54, 10.09, 0.09], [6.48, 5.89, 2.49], [3.38, 7.13, 9.76], [3.5, 10.94, 10.0], [4.43, 9.29, 4.04], [3.05, 0.37, 2.66], [1.07, 9.15, 2.59], [4.38, 10.68, 6.13], [2.59, 2.08, 9.78], [0.74, 0.25, 3.77], [2.59, 1.72, 4.92], [5.83, 6.92, 8.67], [8.67, 5.14, 1.13], [1.04, 8.41, 9.4], [1.37, 0.38, 0.12], [8.53, 4.67, 3.77], [1.52, 2.52, 2.62], [5.25, 6.35, 0.08], [6.59, 10.16, 7.99], [6.39, 2.83, 10.82], [10.96, 3.85, 1.31], [4.79, 7.44, 6.23], [6.6, 5.47, 6.62], [1.36, 0.24, 8.77], [11.1, 11.17, 6.68], [11.07, 5.82, 7.76], [6.42, 8.21, 1.55], [9.16, 3.1, 10.7], [10.88, 8.28, 6.82], [8.69, 10.15, 6.43], [7.34, 7.93, 6.77], [10.48, 5.25, 10.28], [6.95, 3.44, 2.16], [1.95, 9.07, 4.94], [6.82, 3.43, 8.2], [5.35, 0.41, 3.85], [3.49, 2.64, 7.24], [10.38, 9.21, 11.08], [4.02, 7.13, 2.23], [3.38, 9.17, 8.11], [2.37, 4.39, 0.85], [9.67, 7.47, 9.27], [5.4, 8.87, 10.4], [2.07, 7.19, 7.33]], "P": [[2.23, 0.56, 10.07], [5.11, 10.37, 4.83]], "Si": [[2.3, 2.73, 6.16], [9.19, 3.51, 4.73], [2.44, 8.04, 8.7], [10.26, 9.76, 6.62], [6.48, 2.31, 1.18], [5.02, 7.35, 9.95], [6.04, 6.93, 7.02], [9.29, 1.76, 9.87], [10.61, 8.76, 9.61], [7.66, 4.48, 7.31], [3.79, 2.72, 8.83], [9.84, 4.38, 0.31], [8.59, 11.14, 0.93], [7.23, 9.52, 6.64], [6.5, 2.34, 9.29], [0.35, 1.07, 7.8], [1.31, 3.98, 1.91], [0.78, 9.72, 4.08], [0.56, 6.92, 6.77], [7.7, 4.84, 2.41], [6.1, 9.44, 0.59], [0.87, 4.87, 4.69], [9.93, 5.93, 8.92], [1.98, 1.28, 3.49], [5.48, 6.88, 1.71], [4.63, 0.46, 2.36]]}}, "density": {"method": "The volume that VASP's r²SCAN+rVV10 gave after the learned potential's quench.", "known_error": "It was 4% from the measured density (root mean square) in 45 oxide glasses and dense films.", "g_per_cm3": 2.37}, "thermal_conductivity": {"method": "Calculated by the harmonic theory of Allen and Feldman, in r²SCAN+rVV10 without spin, by our plane-wave PAW DFT code. That relaxed the cell's atoms again at its volume, to 0.003 eV/Å, and found its force constants by perturbation theory, at 500 eV and Γ. They were interpolated to 4×4×4 wavevectors, with the long-ranged forces of the Born charges. A mode's diffusivity sums its couplings to the others by the heat flux, and we gave that sum's delta function a Gaussian's standard deviation of 1.5 meV, which is four spacings of the lower half of the modes. The modes have Bose–Einstein statistics, and the structure is frozen at every temperature. Anharmonicity, the long free paths of sound waves, any electrons' heat and a film's interfaces are left out.", "known_error": "It usually reads low, and it failed its check on films. For about 55 bulk oxide glasses at room temperature, it gave a median 0.8 of the measured value, and 0.65 to 1.1 for eight in ten. About a quarter of those were measured as diffusivities, which we multiplied by our own heat capacities. For 19 oxide and nitride films the median was 0.8 too, but that range was 0.5 to 1.6, and it predicted the changes between one laboratory's films no better than assuming none. In–Zn and In–Ga–Zn oxides read 0.45 to 0.75, and no oxide of Hf or Zr could be checked. Other temperatures are nearly unchecked, and the cold values can be much lower still, as Si₃N₄'s was at 100 K.", "at_300_k_w_per_m_k": 0.909, "along_x_y_and_z_at_300_k_w_per_m_k": [0.961, 0.797, 0.969], "by_temperature_w_per_m_k": {"100 K": 0.453, "150 K": 0.633, "200 K": 0.757, "250 K": 0.844, "300 K": 0.909, "400 K": 0.997, "500 K": 1.05, "600 K": 1.09}}, "dielectric_response": {"method": "Perturbation theory in r²SCAN+rVV10 by our DFT code, on a shifted 2×2×2 mesh, with the ions' part from the harmonic modes at Γ. One soft mode can dominate that part in a cell.", "known_error": "These weren't themselves checked against measurements. In 356 oxide cells both constants were a median 2% above those of a method in VASP, whose static constant erred by about 25% against measured oxides. That one was 1.6 to 1.8 times too high for five of nine films with much La or Zr, and only 0.4 to 0.6 of the four highest measured constants, those of Nb₂O₅, SrTa₂O₆, LaLuO₃ and a bismuth borate.", "electronic_dielectric_constant": 2.25, "static_dielectric_constant": 4.93, "mean_born_charges_e": {"Mg": 2.03, "O": -1.63, "P": 3.25, "Si": 3.21}}, "run_times": ["r²SCAN+rVV10 relaxation, perturbation theory with a field and Allen–Feldman sums in our DFT code (99 atoms): 399 s on 16 vCPUs (AMD EPYC)."]}